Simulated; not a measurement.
{"what": "Modifying a surface, as before an etch: OH replaced by Br, on AlN(10-10), with one OH on each top Al and one H on each top N", "coverage": "6 exchanges in the cell, which is 6.5 per nm², or 1 for each (1×1) cell of the unreconstructed face", "series": "The coverage changes, through 1, 2, 4 and 6 in the cell.", "method": "Plane-wave PAW DFT in our DFT code, with a smooth cutoff centred on 570 eV, a Γ-centred 2×2 mesh, a dipole correction, and Gaussian smearing of 0.02 eV, extrapolated to zero. Slabs and gases were relaxed in r²SCAN+rVV10. RPBE, rev-vdW-DF2 and HSE06 are single points on the r²SCAN+rVV10 structures and lattice, and of those only rev-vdW-DF2 has dispersion. The cell keeps the untreated lattice, so a modified layer can be strained. Energies have no zero-point, thermal or spin–orbit terms, and none is a barrier. Each slab's energy had a search for lower electronic states, spin-polarised ones included (a lighter one in HSE06). Each gas is the lowest of a few shapes, in each functional's own lowest spin, which needn't be the measured ground state.", "starting_surface": "Al₄₈H₂₄N₄₈O₁₂, over 92.6 Å². The slab was cut from the bulk crystal, with 4 bilayers and the same ending on its back. That and the lowest 2 bilayers are held. The best arrangements from annealing with the learned potential PET-MAD-S were at most 0.01 eV lower in DFT.", "search": "Basin hopping with short anneals, on the learned potentials PET-MAD-XS and PET-MAD-S (1.6), which have no spin, tried 13,033 structures, with the added atoms on the surface, in its bonds and beneath it. The lowest structures from other starting surfaces, at a lower coverage (repeated at other sites) and with other added elements were also tried here, first on a learned potential. The surface's own atoms could move, but none was added or lost beyond the exchange, which fixes only the net composition. A structure didn't count if a molecule had come off (but for a hydride that hydrogen bonds hold), if two like added atoms had bonded, if one lay among the held atoms, or if it stood over 6 Å above the starting top. DFT calculated 13 of them and relaxed 2, with PET-MAD-S choosing the optimiser's steps. The lowest in this cell needn't be the real surface's form, nor one that it can reach.", "known_errors": "This surface's values haven't been checked against measurements. On elemental metals, r²SCAN+rVV10 overbound 14 measured adatoms by a mean 12% of their bonds (0.41 eV), and RPBE erred by 5%. Against nine measured enthalpies of reactions among main-group gases, the bare electronic energies were off by a mean 2% (0.16 eV) in r²SCAN+rVV10, 8% in RPBE, 5% in rev-vdW-DF2 and 2% in HSE06. Against four of tungsten's fluorides, which also lack spin–orbit coupling, r²SCAN+rVV10 overbound by a mean 7% (0.9 eV). Removal energies haven't been checked against measurements, and aren't etch rates. They can jump by several eV between coverages, with how well the hole heals. Of about 1,600 whose remaining atoms another calculation also reached, a fifth were over 10% lower with the rest in its lowest known form. RPBE's removal energies can be far below the others'. In one test each on Si, TiN and HfO₂, relaxing the slabs in RPBE at its own volume raised them by 1, 5 and 19% (up to 0.65 eV), which closed under a fifth of that difference. A second search, twice as hard and from another seed, ended over 0.05 eV a cell above or below the first in 3 of 78 plain overlayers, and in 33 of 76 rebuilt layers. Those 33 differed by a median 3% of the mean reaction energy (0.04 eV), and four by over 10%. On the same structures and one k-point, VASP differed from our DFT code by a mean 0.7% in both 173 reaction energies (0.01 eV) and 100 removal energies (0.03 eV).", "lowest_structure_in_r²SCAN+rVV10": "The added atoms lie on the surface, and break none of its back bonds.", "reaction_energies_eV (negative is downhill)": [{"reaction": "OH(surface) + HBr(g) → Br(surface) + H₂O(g)", "mean_from_the_starting_surface": {"r²SCAN+rVV10": 0.15, "RPBE": 0.28, "rev-vdW-DF2": 0.17, "HSE06": 0.18}, "methods_on_its_sign": "they agree", "mean_from_4_to_6_in_the_cell": {"r²SCAN+rVV10": 0.47, "RPBE": 0.61, "rev-vdW-DF2": 0.47, "HSE06": 0.49}}, {"reaction": "OH(surface) + 1/2 Br₂(g) → Br(surface) + 1/2 O₂(g) + 1/2 H₂(g)", "mean_from_the_starting_surface": {"r²SCAN+rVV10": 2.11, "RPBE": 2.17, "rev-vdW-DF2": 2.15, "HSE06": 2.25}, "methods_on_its_sign": "they agree"}], "taking_off_an_atom": {"about": "The energy to take one atom of the surface into the gas, alone or with ligands from within 5 Å. PET-MAD-S ranked up to 12 unlike atoms that have enough within that reach, mostly with only their own and the nearest others, and DFT relaxed what the easiest of those left behind. That had no further search, so each value is an upper bound on its reaction's energy in this cell. A lone atom was taken from a modified site. Bonds and moves are net changes, since a like atom can drop into the hole. Only these products were tried.", "from_this_surface": [{"leaves_as": "AlBr₃(g)", "its_unpaired_electrons_in_r²SCAN+rVV10": 0, "energy_eV": {"r²SCAN+rVV10": 4.63, "RPBE": 2.13, "rev-vdW-DF2": 4.17, "HSE06": 3.67}, "methods_on_the_sign": "they agree", "bonds_cut": {"Al–Br": 2, "Al–N": 3}, "net_bonds_gained_by_the_rest": {"Al–Br": 1, "Al–N": 1}, "its_ligands": "It had 1 of its 3 ligands, and took 2 from other atoms.", "atoms_tried": 3, "largest_move_of_the_rest_Å": 1.48}]}, "the_modified_layer": {"about": "All in r²SCAN+rVV10, as means over each group. For the surface's own atoms, two numbers are the values before and after the modification. Bonds are judged by distance. A back bond joins two of the starting surface's atoms, other than H and terminal groups, and counts as broken once it's 25% longer or another atom has gone into it. ICOHP (more negative for a stronger covalent bond, and not a bond energy) and the bond order ICOBI come from our DFT code's own, still provisional projection, and compare only between bonds of the same elements. Bader's charges are left out where their basins are in doubt. Löwdin's depend on the projection, and show only trends.", "added_atoms": [{"atoms": "6 Br, bonded to 1 Al", "height_over_those_Å": 2.2, "Bader_charge_e": -0.79, "Löwdin_charge_e": -0.23, "Br–Al": {"length_Å": 2.292, "ICOHP_eV": -6.7, "ICOBI": 0.88}}], "lowest_and_highest_added_atom_over_the_starting_top_Å": [0.0, 0.11], "mean_distance_to_the_nearest_like_added_atom_Å": {"Br": 3.24}, "the_surface's_atoms": [{"atoms": "6 Al, bonded to 1 Br of the added atoms", "rise_Å": 0.01, "Bader_charge_e": [2.52, 2.47], "change_of_Löwdin_charge_e": -0.21, "back_bonds_an_atom": {"before": 3.0, "kept": 3.0}, "kept_back_bonds": {"to": "N", "length_Å": [1.893, 1.892], "ICOHP_eV": [-5.43, -5.31], "ICOBI": [0.576, 0.581]}}], "broken_back_bonds_in_the_cell": 0}, "levels_eV": {"about": "The edges are the highest filled and lowest empty levels on the mesh, from the vacuum over the top face. The whole slab's are often states of its untreated back, so the upper half's take only levels with a third or more of their weight above about the starting slab's middle, and can jump by 1 eV or more as a level crosses that share. They are a thin slab's, which may be surface states, and aren't the bulk's ionisation energy or electron affinity.", "edges": {"r²SCAN+rVV10": {"before": {"whole_slab": [-6.93, -1.84], "upper_half": [-6.93, -1.84]}, "after": {"whole_slab": [-6.22, -3.22], "upper_half": [-6.22, -2.67]}}, "HSE06": {"before": {"whole_slab": [-7.52, -1.68], "upper_half": [-7.52, -1.68]}, "after": {"whole_slab": [-6.67, -3.04], "upper_half": [-6.67, -2.51]}}}, "rise_of_the_vacuum_level_over_the_held_atoms'_potential": {"r²SCAN+rVV10": 1.45, "RPBE": 1.33, "rev-vdW-DF2": 1.33, "HSE06": 1.43}}, "other_structures": {"others_that_r²SCAN+rVV10_relaxed_to_within_0.01_to_0.2_eV_a_cell": 0, "some_with_other_sites_or_bonds (which needn't be the next lowest)": [{"r²SCAN+rVV10_energy_above_this_one_eV_a_cell": 1.04, "added_atoms": "6 Br bonded to 1 Al. Broken bonds of the surface's own: 2. New ones: 2."}]}, "structure": {"about": "Relaxed in r²SCAN+rVV10, in Cartesian Å, and without its 90 deepest atoms.", "cell": [[10.556, 0.0, 0.0], [-4.685, 8.773, 0.0], [0.0, 0.0, 33.0]], "added": ["Br 2.96 4.33 15.44", "Br 8.05 1.41 15.44", "Br -2.11 7.25 15.43", "Br 0.66 2.06 15.32", "Br 1.05 7.92 15.32", "Br 6.13 4.99 15.32"], "others": ["H 4.24 1.95 14.08", "H 4.63 7.80 14.08", "H -0.84 4.88 14.08", "H 1.50 0.48 13.94", "H 6.98 3.41 13.94", "H 1.90 6.33 13.94", "Al 0.22 2.88 13.21", "Al 5.70 5.80 13.21", "Al 0.62 8.72 13.21", "Al 2.92 4.41 13.16", "Al 8.00 1.49 13.16", "Al -2.16 7.33 13.16", "N -0.67 4.56 13.12", "N 4.41 1.63 13.12", "N 4.80 7.48 13.12", "N 1.65 0.20 12.96", "N 7.13 3.12 12.96", "N 2.05 6.05 12.96", "N 9.66 1.67 12.26", "N 1.85 3.14 12.26", "N 6.93 0.21 12.26", "N 4.58 4.59 12.26", "N -3.23 6.06 12.26", "N -0.50 7.52 12.26", "Al 10.53 0.01 12.22", "Al 2.74 1.49 12.22", "Al 5.45 2.94 12.22", "Al -2.34 4.41 12.22", "Al 3.14 7.34 12.22", "Al 0.37 5.86 12.22"]}, "run_times": ["r²SCAN+rVV10 relaxation of the starting surface in our DFT code, with other functionals' single points (132 atoms): 352 s on 16 vCPUs (AMD EPYC).", "r²SCAN+rVV10 relaxations of a gas in our DFT code, with other functionals' single points, 6 runs (2 to 4 atoms): 29 to 800 s each on 8 vCPUs (AMD EPYC).", "r²SCAN+rVV10 relaxations with the treatment undone, in our DFT code (132 atoms): 459 s on 16 vCPUs (AMD EPYC).", "HSE06 single points in our DFT code, from r²SCAN+rVV10's states (132 atoms): 659 s on 32 vCPUs (AMD EPYC 9755).", "basin hopping on the learned potentials PET-MAD-XS and PET-MAD-S (1.6), 2 runs (126 atoms): 2,418 to 2,550 s each on 16 vCPUs (AMD EPYC).", "r²SCAN+rVV10 relaxations of a coverage's candidates in our DFT code, with other functionals' single points (126 atoms): 1,975 s on 16 vCPUs (Intel Xeon).", "relaxations with a learned potential, and not DFT, 2 runs (126 atoms): 1 to 2 s each on one shared H100.", "r²SCAN+rVV10 relaxations of the surfaces that products leave behind, in our DFT code, with other functionals' single points (122 atoms): 322 s on 16 vCPUs (AMD EPYC).", "HSE06 single points in our DFT code, from r²SCAN+rVV10's states (126 atoms): 46 s on one H100."]}